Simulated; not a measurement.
{"formula": "K2NbO2F3", "space_group": "Pnma", "property": "electric field gradients and quadrupole couplings", "method": {"name": "r²SCAN", "program": "dft", "known_error": "In our tests on 74 crystals, 83 quadrupole couplings of various elements lay typically 10% from the measured ones, and within 25% four times in five, though small ones can be far off."}, "notes": ["The gradients are for atoms at rest. Vzz is the tensor's principal value of largest size. A coupling is the size of eQVzz/h, for the isotope's tabulated quadrupole moment Q (Stone, IAEA, INDC(NDS)-0833, 2021). A site's number counts its element's sites in the structure's order.", "The remaining notes are on the crystal's structure and ground state.", "In a wide-gap oxide of Ti, V, Nb, Ta, Mo or W, the gap in r²SCAN is typically 0 to 15% below the measured edge of absorption, by our tests."], "caution": "Some of these results are doubtful; see the notes after them.", "values": {"sites": {"K1": {"Vzz_1e21_V_per_m2": 1.81, "asymmetry": 0.82, "isotope": "39K", "quadrupole_coupling_size_MHz": 2.63, "highest_NQR_line_MHz": 1.46}, "K2": {"Vzz_1e21_V_per_m2": -2.03, "asymmetry": 0.7, "isotope": "39K", "quadrupole_coupling_size_MHz": 2.95, "highest_NQR_line_MHz": 1.59}, "Nb": {"Vzz_1e21_V_per_m2": -3.87, "asymmetry": 0.24, "Vzz_axis": "towards a neighbouring O", "isotope": "93Nb", "quadrupole_coupling_size_MHz": 29.9, "highest_NQR_line_MHz": 4.96}, "O1": {"Vzz_1e21_V_per_m2": -2.92, "asymmetry": 0.42, "isotope": "17O", "quadrupole_coupling_size_MHz": 1.81, "highest_NQR_line_MHz": 0.525}, "O2": {"Vzz_1e21_V_per_m2": -4.02, "asymmetry": 0.02, "isotope": "17O", "quadrupole_coupling_size_MHz": 2.49, "highest_NQR_line_MHz": 0.746}, "F1": {"Vzz_1e21_V_per_m2": 3.44, "asymmetry": 0.26}, "F2": {"Vzz_1e21_V_per_m2": 4.76, "asymmetry": 0.28}}}, "structure": {"cell": {"a": 7.607, "b": 5.682, "c": 11.902}, "sites": [["K", "4c", 0.016, 0.25, 0.24], ["K", "4c", 0.1444, 0.25, 0.5824], ["Nb", "4c", 0.1398, 0.25, 0.9347], ["O", "4a", 0, 0, 0], ["O", "4c", 0.0473, 0.25, 0.7986], ["F", "4c", 0.2812, 0.25, 0.0947], ["F", "8d", 0.1712, 0.5127, 0.3988]], "relaxed_in": "r²SCAN", "starting_structure": "a measured one from the Crystallography Open Database"}, "ground_state": {"method": "r²SCAN", "program": "dft", "energy_above_hull_meV_per_atom": 0, "magnetic_order": "none"}, "notes_on_the_results": {"notes": ["By Löwdin's projections, Nb's d orbitals hold 3.00 electrons, and dxy + dx²−y² − (dxz + dyz)/2 − dz² is −0.22, with z along the axis of Vzz. These counts move charge from anions to cations, so they compare only between sites with like neighbours, and to about 0.03 electron. A positive imbalance makes Vzz more positive, but uneven p orbitals, which aren't counted, often outweigh it.", "Where the asymmetry is near 1, Vzz's sign and axis say little.", "The remaining notes are on the crystal's structure and ground state.", "The crystal's relaxation began in space group Pna2_1 with 32 atoms in the primitive cell, and ended within 0.03 Å of the higher symmetry of space group Pnma."]}, "run_times": {"this_property": ["r²SCAN single point with electric field gradients (32 atoms, 80 k-points): 22 s on 16 vCPUs (AMD EPYC).", "r²SCAN single point (32 atoms, 80 k-points): 30 s on 16 vCPUs (AMD EPYC).", "Together these used 14 vCPU-minutes."]}}